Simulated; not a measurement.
{"fragment": "cyclo[C(CF3)CHC(CF3)OSiO]", "formula": "SiC5HO2F6", "face": "Ir(211)", "about": "Part of a network of reactions for the thermal atomic layer deposition of Ir on itself. The slab was cut from the crystal at rev-vdW-DF2's lattice (a = 3.859 Å), and is 8.5 Å thick, with its lowest 50% of atoms held. It has (111) terraces three atoms wide, between (100) steps. In rev-vdW-DF2's tests of this slab with Cl, CO and an adatom, a finer k-mesh than the energies' moved an energy of adsorption by up to 0.008 eV (0.4%), a wider cell (where the site was the same) by 0.009 eV (0.5%), and more held layers by 0.02 eV (1.2%), where the percentages are of those energies' mean size.", "method": "Plane-wave PAW DFT. rev-vdW-DF2 made the structures and vibrations, from starts that learned potentials proposed, and r²SCAN+rVV10, optB88-vdW and RPBE are single points on those structures. optB88-vdW is close kin to rev-vdW-DF2, so their agreement shows little, and RPBE has no dispersion, so it binds large fragments too weakly. A star marks what is adsorbed. Each fragment is alone in its cell on a clean face, where a film that grows is crowded and rough. Energies are electronic, with no zero-point energy unless they say so. The slab is Ir120, with its lowest 60 atoms held, in a cell of 1.82 nm² by 25 Å, with a dipole correction. Its k-mesh is 2×2 shifted for structures and 2×2 shifted for energies, which are extrapolated from a Gaussian smearing of 0.2 eV. Each energy had a search for lower electronic states. rev-vdW-DF2's also tested for a magnet, and the other methods have spin only where it found one. Free molecules and solids were relaxed in rev-vdW-DF2 too, in cells and meshes of their own, and each method has one cutoff for them and the slab. Atoms count as bonded within 1.22 times the sum of their covalent radii plus 0.1 Å, and hollows of different stacking aren't told apart. Wavenumbers are with the slab held still, so by the reduced mass the stretch of a bond to one of its atoms is too low, by up to about half where that atom is much the lighter.", "search": "The learned potential PET-MAD relaxed 112 starts, which were made by docking it at random sites. It then tried 96 changes to the lowest. Another learned potential relaxed 144 more starts. DFT relaxed 2 of the proposed structures.", "known_errors": ["Against 9 binding energies of H, O and small molecules on Ru, Rh and Ir, derived from measurements, the mean absolute error was 0.33 eV (29% of the mean size) in rev-vdW-DF2, 0.49 (43%) in r²SCAN+rVV10, 0.33 (29%) in optB88-vdW and 0.29 (25%) in RPBE. In rev-vdW-DF2, all of them were too strong. RPBE's error is mostly that of NH₃ and two alkanes, which it binds too weakly or not at all. In rev-vdW-DF2, 7 differences between them of over 0.2 eV (0.61 on average) were 25% off, and 100% had the right sign. So rev-vdW-DF2 missed our pass mark (0.2 eV and 25%, with differences under 50% off and 85% right in sign). Trends between faces are barely tested. No measured case had a halogen, a precursor or a large ligand, or was on Mo or a compound.", "A random 75 early fragments were searched again, about three times as hard and from another seed. In rev-vdW-DF2 that found a state over 0.1 eV lower (3% of a mean formation energy) in 6 of them, by at most 0.8 eV. The larger ones among them had had about 50 to 65 starts on PET-MAD, where later ones have 112."], "first_starts_that_became_something_else_on_PET-MAD": {"[F][C]([F])([F])[C]1[CH][C]2([C]([F])([F])[F])[O][Si]2[O]1*": 26, "[F][C]([F])([F])[C]12[CH][C]1([C]([F])([F])[F])[O][Si][O]2*": 2, "[F][C]([F])([F])[C]1[O][Si]2[O][C]([C]([F])([F])[F])[CH]12*": 2, "cyclo[C(CF2)CHC(CF3)OSiO]* + F*": 2, "others": 11}, "formation_energy_eV": {"reaction": "6 HF(g) + 5 CH4(g) + 2 H2O(g) + SiH4(g) → cyclo[C(CF3)CHC(CF3)OSiO]* + 16.5 H2(g)", "rev-vdW-DF2": 4.92, "r²SCAN+rVV10": 4.95, "optB88-vdW": 4.79, "RPBE": 8.6, "range": "3.81 eV, 66% of their mean size (0.16 eV without RPBE)", "signs": "agree"}, "in_rev-vdW-DF2": {"bonded": "C to 1 Ir (×3); Si to 3 Ir", "bonds_to_the_slab_Å": {"C5–Ir(s)": [2.1], "C6–Ir(s)": [2.27], "C8–Ir(s)": [2.12], "Si14–Ir(s)": [2.29, 2.43, 2.91]}, "own_bonds_Å": {"F1–C2": 1.35, "C2–F3": 1.35, "C2–F4": 1.35, "C2–C5": 1.53, "C5–C6": 1.48, "C6–C8": 1.47, "C8–C9": 1.52, "C9–F10": 1.35, "C9–F11": 1.35, "C9–F12": 1.36, "C8–O13": 1.39, "O13–Si14": 1.7, "C5–O15": 1.39, "Si14–O15": 1.7}, "bader_charge_e": 0.38, "bader_charges_e": {"F1": -0.63, "C2": 1.76, "F3": -0.63, "F4": -0.61, "C5": 0.46, "C6": -0.12, "C8": 0.47, "C9": 1.76, "F10": -0.63, "F11": -0.61, "F12": -0.63, "O13": -1.27, "Si14": 2.24, "O15": -1.28}, "work_function_eV": {"clean": 5.53, "with_it": 5.68}, "d_band_centre_of_the_bonded_atoms_when_clean_eV": -2.11, "largest_move_of_a_slab_atom_Å": 0.13, "wavenumbers_cm-1": "37 49 58 60 68 73 96 149 196 205 213 239 249 275 285 321 379 392 424 452 485 516 539 547 600 632 670 729 746 754 780 796 884 967 993 1063 1078 1098 1111 1142 1164 1188 1235 1343 3093", "structure_Å": "F1 0.00 0.00 3.21; C2 1.27 0.41 3.00; F3 2.02 -0.68 2.72; F4 1.73 0.93 4.17; C5 1.34 1.46 1.89; C6 0.38 2.58 2.04; H7 -0.55 2.36 2.55; C8 0.84 3.97 2.04; C9 0.17 4.91 3.05; F10 -1.15 4.65 3.17; F11 0.73 4.78 4.27; F12 0.30 6.22 2.68; O13 2.20 4.28 1.98; Si14 2.96 3.26 0.84; O15 2.67 1.80 1.66; Ir(s) 0.48 0.95 0.04; Ir(s) -0.03 3.72 0.12; Ir(s) 2.24 4.12 -1.32; Ir(s) 2.81 1.42 -1.42; Ir(s) 4.75 3.25 -0.60"}, "run_times": ["a search for a fragment's poses with the learned potential PET-MAD (135 atoms): 1,500 s on 16 vCPUs (AMD EPYC).", "relaxations with a learned potential, and not DFT (135 atoms): 34 s on one shared H100.", "rev-vdW-DF2 relaxation of a slab, 3 runs (120 to 135 atoms): 117 to 999 s each on 16 vCPUs (AMD EPYC, Intel Xeon).", "rev-vdW-DF2 single point on a slab, with a search for lower electronic states, 3 runs (120 to 135 atoms): 74 to 975 s each on 16 vCPUs (AMD EPYC, Intel Xeon).", "r²SCAN+rVV10 single point on a slab, with a search for lower electronic states, 2 runs (120 to 135 atoms): 294 to 387 s each on 16 vCPUs (AMD EPYC, Intel Xeon).", "optB88-vdW single point on a slab, with a search for lower electronic states, 2 runs (120 to 135 atoms): 106 to 250 s each on 16 vCPUs (AMD EPYC, Intel Xeon).", "RPBE single point on a slab, with a search for lower electronic states, 2 runs (120 to 135 atoms): 81 to 82 s each on 16 vCPUs (AMD EPYC).", "rev-vdW-DF2 force constants of an adsorbate by finite differences in the DFT code, 3 runs (135 atoms): 2,086 to 3,415 s each on 16 vCPUs (AMD EPYC, Intel Xeon)."]}